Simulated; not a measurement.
{"formula": "CrSeS", "space_group": "P-3m1", "property": "effective masses", "method": {"name": "r²SCAN+rVV10 without spin–orbit coupling or phonons, as the bare bands' conductivity masses, averaged over each edge's carriers at 300 K", "program": "The DFT code and BoltzTraP2 26.3.1", "known_error": "We have no test on magnets, whose masses depend strongly on the functional."}, "notes": ["A carrier's mass is the harmonic mean over directions.", "The distance to the next band is the least at one k-point, among the states within 0.1 eV of the edge.", "The masses are averaged over magnetic domains.", "The moments are held in their order, which a real crystal may have lost at 300 K. Another order, even of nearly the same energy, can halve or double a heavy mass.", "The magnetic cell is 4 times as large as the crystal's primitive cell. That folds the bands, so the next band can be the same one, brought from another wavevector.", "The remaining notes are on the crystal's structure and ground state.", "Without a U, the gap in r²SCAN+rVV10 of a compound with moments on an open d shell can be several times too narrow.", "r²SCAN+rVV10 can choose the wrong magnetic order, or give one to a crystal that really has none."], "caution": "Some of these results are doubtful; see the notes after them.", "structure": {"cell": {"a": 3.214, "c": 12.527}, "sites": [["Cr", "2c", 0, 0, 0.2341], ["Se", "2d", "1/3", "2/3", 0.3635], ["S", "2d", "1/3", "2/3", 0.1224]], "relaxed_in": "r²SCAN+rVV10", "starting_structure": "a calculated one from the Open Quantum Materials Database"}, "values": {"electron_mass_mₑ": 2.0, "electron_masses_by_direction_mₑ": {"in the ab plane": 1.5, "along c": 8.6}, "electron_density_of_states_mass_mₑ": 5.3, "effective_density_of_conduction_states_at_300_K_per_cm3": 3.1e+20, "distance_to_the_next_conduction_band_of_its_spin_eV": 0.0, "hole_mass_mₑ": 1.6, "hole_masses_by_direction_mₑ": {"in the ab plane": 4.2, "along c": 0.71}, "hole_density_of_states_mass_mₑ": 3.2, "effective_density_of_valence_states_at_300_K_per_cm3": 1.4e+20, "distance_to_the_next_valence_band_of_its_spin_eV": 0.11}, "ground_state": {"method": "r²SCAN+rVV10", "program": "dft", "energy_above_hull_meV_per_atom": 205, "magnetic_order": "antiferromagnetic", "kind_of_order_is_decided_in_this_method": false}, "notes_on_the_results": {"notes": ["The real crystal may be a metal, without these band edges.", "The remaining notes are on the crystal's structure and ground state.", "The magnetic order is undecided, since the states that were compared may fill their orbitals differently.", "In its magnetic order, a distortion strains the crystal by up to 0.7% and shifts atoms by up to 0.02 Å, which is averaged out in the structure that is given."]}, "run_times": {"this_property": ["r²SCAN+rVV10 single point with band energies, 7 runs (24 atoms, 144 k-points, spin-polarised): from 24 s (bands at 2 k-points) to 3.1 min (bands at 320 k-points) on 16 vCPUs (AMD EPYC), summing to 13 min.", "BoltzTraP2, band interpolation and Boltzmann transport (24 atoms, 18 bands, 785 irreducible k-points): 33 s on 4 vCPUs (AMD EPYC).", "Together these used 3.6 vCPU-hours."]}}